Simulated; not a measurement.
{"material": "amorphous Al₀.₆Ta₀.₄O₁.₉ on monolayer MoS₂", "family": "amorphous insulators on monolayer channels", "design": {"channel": "MoS2", "host": "Al", "guest": "Ta", "share": 0.4, "nitrogen": 0}, "what": "band alignment of amorphous Al₀.₆Ta₀.₄O₁.₉ and monolayer MoS₂, as the mean of 16 stacks", "method": "A stack is periodic, with one perfect trigonal prismatic sheet of 12 formula units between the two faces of a film of the insulator. The film was melted and quenched alone by the learned potential PET-MAD, with every mass set to 25 u, and four hydrogens on each face, which extra anions balance (two H₂O in an oxide). Restraints kept it within 21 Å, the anions apart, and each hydrogen on an anion near its face. That potential, with D3's dispersion, laid the sheet on the film and set the stack's height. Then r²SCAN+rVV10 relaxed its atoms for up to about eight steps at Γ, and r²SCAN at one other k-point lined up the sheet and the film's middle by the potentials at their atoms. The insulator's edges are medians over 6 cells of the glass alone, which PET-MAD quenched and r²SCAN relaxed. They are from PBE0 with 1/ε∞ of exact exchange, in one snapshot of PET-MAD's zero-point and 300 K vibrations. The sheet is cut from the 2H crystal, as r²SCAN+rVV10 relaxes that. Its edges are the free sheet's in HSE06, each moved as spin–orbit coupling moves r²SCAN's. The code is our DFT code, but for the crystal, the spin–orbit shifts and the glass's ε∞, which are VASP's. The optical permittivity is from r²SCAN in VASP.", "check_against_measurements": {"summary": "This method failed its check, against 20 barriers for holes by photoemission on MoS₂ and WS₂ of one or more layers. A change of insulator was 1.31 eV off (root mean square), where 0.5 was allowed and predicting no change gives 1.28. The values were 1.0 eV off, and the worst, one each of TiO₂ and ZnO, 2.5 eV. Three changes of channel on silica were 0.95 eV off, against 0.57. Six conduction edges by internal photoemission were from 0.4 eV too low to 1.4 eV too high. These figures are from before hydrogen was tethered to the anions in the melt. The channel's gap, which the barrier for electrons subtracts, is unchecked, as are the density, the permittivity and the bonds.", "properties": {}}, "caveats": ["The barriers rest on the dipoles of the film's faces, which the potential and the assumed amount of hydrogen set, and the standard errors leave that out. The potential feels no long-range field, and nothing keeps a film unpolarised. So a stack's barriers are for the film's middle, between faces whose own can differ by 2 eV. An insulator that is grown on a sheet may meet it quite differently, and its screening of the sheet's gap isn't included.", "A stack has a gap if r²SCAN gives it over 0.3 eV at its one k-point. The others are averaged in, and the mean is unsound if they are the majority.", "By our own rule, a cell is partly crystallised if its cations' strongest Bragg peak is over half a perfect crystal's. Glassy ones have 0.15 to 0.4 of it, and some lie between.", "The hybrid's gaps of these glasses can miss those of real films by about 2 eV either way. Silica's is 9.9 eV against a measured 8.9 (Afanas'ev and Stesmans, 2000).", "The quick quench leaves defects in some films, such as molecules of water, or silicon with under four anions."], "against_photoemission": "This very pair wasn't compared. In the check's Al₂O₃ on monolayer MoS₂, the insulator's conduction edge over the channel's valence edge is 0.31 eV above one group's measured value, and the barrier for holes is 0.61 eV below one group's measured value. In the check's Al₂O₃ on multilayer MoS₂, the barrier for holes is within 0.1 eV of the median of 2 series of measurements (whose values span 0.0 eV). In the check's Al₀.₇₁Hf₀.₂₉O₁.₆₅ on multilayer MoS₂, the barrier for holes is 0.25 eV below one group's measured value. This design may miss by another amount.", "percent_of_stacks_with_a_gap": 100.0, "channel_gap_ev": 2.088, "values": {"electron_barrier_ev": 1.763, "hole_barrier_ev": 2.636, "insulator_gap_ev": 6.488, "density_g_cm3": 4.99, "optical_permittivity": 3.123}, "standard_errors_of_sampling": {"electron_barrier_ev": 0.15, "hole_barrier_ev": 0.13, "insulator_gap_ev": 0.125, "density_g_cm3": 0.062, "optical_permittivity": 0.029}, "standard_deviation_between_stacks_ev": 0.45, "with_the_glass_edges_from": {"r2scan": {"electron_barrier_ev": 0.971, "hole_barrier_ev": 1.282}, "hse06": {"electron_barrier_ev": 1.334, "hole_barrier_ev": 2.053}, "dielectric_dependent_pbe0_at_rest": {"electron_barrier_ev": 1.955, "hole_barrier_ev": 2.892}}, "partly_crystallised_but_counted_with_the_rest": {"stacks": "0 of 16", "cells_of_the_glass": "0 of 6"}, "estimate_for_four_sheets": {"how": "No such stack was calculated. Four free sheets' edges are placed by the potentials at their outermost sheet's atoms, in the monolayer's line-up. They are from a 6×6 k-mesh, which can widen the gap by about 0.1 eV.", "electron_barrier_ev": 1.771, "hole_barrier_ev": 3.176, "channel_gap_ev": 1.541}, "definitions": "The barrier for holes is the channel's valence edge less the insulator's, and that for electrons is the insulator's conduction edge less the channel's. By our own rule, the glass's valence edge passes over one filled level for every 20 anions, which in oxides usually puts it 0.2 to 0.7 eV under the highest, and with nitrogen can put it further. Its conduction edge passes over up to as many empty levels that are spread over fewer than ten atoms.", "run_times": ["r²SCAN and HSE06 on the channel in our DFT code, 2 runs (3 to 12 atoms): 8 to 30 s each on 16 vCPUs (AMD EPYC, Intel Xeon).", "melt, quench and vibrations of the glass with PET-MAD, 6 runs (110 atoms): 2,132 to 2,252 s each on 4 vCPUs (AMD EPYC).", "r²SCAN relaxation of the glass in our DFT code, 6 runs (110 atoms): 205 to 323 s each on 16 vCPUs (AMD EPYC, Intel Xeon).", "levels of the glass in our DFT code, once with HSE06 and twice with dielectric-dependent PBE0, 6 runs (110 atoms): 183 to 778 s each on 16 vCPUs (AMD EPYC, Intel Xeon).", "melt and quench of the film with PET-MAD, 16 runs (128 atoms): 789 to 2,928 s each on 4 vCPUs (AMD EPYC, Intel Xeon).", "relaxation of the sheet on the film with PET-MAD and D3, 16 runs (164 atoms): 311 to 569 s each on 4 vCPUs (AMD EPYC).", "r²SCAN+rVV10 relaxation of the stack in our DFT code, 16 runs (164 atoms): 71 to 203 s each on 16 vCPUs (AMD EPYC, Intel Xeon)."]}